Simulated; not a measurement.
{"formula": "YCo9Si4", "space_group": "I4/mcm", "property": "magnetocrystalline anisotropy and orbital moments", "method": {"name": "r²SCAN with spin–orbit coupling, in the projected form, by second variation, summed by tetrahedra, without the spins' canting", "program": "dft", "known_error": "On 20 ferromagnetic metals in our tests, given their measured structures and orders, it had the measured easy direction for 16 and the anisotropy constant within a factor of two for 10, but another order can reverse its sign. r²SCAN has no unique form for spins that can tilt. On 60 random magnets with small cells, in the DFT code but with smearing, older PAW data and coarser k-meshes, the spin–orbit part in its multicollinear form, which we trust less, differed from the projected form's by a median of 21%, and had the other sign for 6."}, "notes": ["The anisotropy field is 2K/M, the magnetic hardness is √(K/μ₀M²), and the bound on the energy product is for a coercivity as large as that field.", "The anisotropy is for 0 K, and includes the dipolar energy. We haven't tested the orbital moments against measurements.", "An element's sites are numbered as they come in the structure.", "The remaining notes are on the crystal's structure and ground state.", "r²SCAN puts the magnetic metals Cr, Fe and Co too low in energy beside many of their compounds, so one that has been made can seem unstable, most of all where that element is among its competing phases.", "r²SCAN can give a metal moments that are too large, or that the real one lacks, and can choose the wrong order."], "values": {"anisotropy_constant_MJ_per_m3": 0.51, "anisotropy_energy_meV_per_magnetic_atom": 0.06, "easy_axis": "c", "direction_is_clear_of_the_k_point_error": true, "anisotropy_field_T": 1.8, "magnetic_hardness_parameter": 1.15, "bound_on_the_energy_product_kJ_per_m3": 96, "spin_magnetisation_T": 0.7, "orbital_moments_μB": {"spins along c": {"Y": -0.002, "Co1": 0.051, "Co2": 0.047, "Co3": 0.029}, "spins along a": {"Y": -0.006, "Co1": 0.037, "Co2": 0.051, "Co3": 0.021}}}, "measured": ["Measured: net moment 0.114 μB/atom (roughly, at 2 K, from an Arrott plot of magnetisation, on a polycrystal).", "Measured: saturation moment per atom 0.1143 μB (polycrystal, 2 K, magnetisation)."], "structure": {"cell": {"a": 7.645, "c": 11.542}, "sites": [["Y", "4a", 0, 0, 0.25], ["Co", "4d", 0, 0.5, 0], ["Co", "16k", 0.0685, 0.196, 0], ["Co", "16l", 0.1297, 0.6297, 0.3194], ["Si", "16l", 0.1672, 0.6672, 0.1247]], "relaxed_in": "r²SCAN", "starting_structure": "a calculated one from the Materials Project"}, "ground_state": {"method": "r²SCAN", "program": "dft", "energy_above_hull_meV_per_atom": 9, "magnetic_order": "ferromagnetic"}, "notes_on_the_results": {"notes": ["Spin–orbit coupling is added to the collinear state by second variation. In r²SCAN the spin moments within atomic spheres are Y −0.06, Co1 1.24, Co2 1.65, Co3 0.85, Si −0.05 μB.", "The easy axis is c. Spins at right angles to it, along a, cost 0.060 meV per magnetic atom more, so K = 0.51 MJ/m³, to within about 0.02 from the k-points and how they are summed.", "In meV per magnetic atom, the energy along a less that along c is made of +0.066 from spin–orbit coupling in second variation with smearing, +0.005 from removing the smearing and −0.011 from the dipolar fields between the atoms (without a sample's shape). Half the change in each element's spin–orbit energy is Y −0.001, Co +0.067, Si +0.000. That splits what two elements cause together equally between them, and would add up to the first part if second order were exact.", "Orbital moments are means over a site's atoms, projected on orthogonalised (Löwdin) atomic orbitals, in second variation, and positive where parallel to the atom's spin.", "The dipolar part is summed over the spin density of the run without spin–orbit coupling. It leaves out each atom's field on itself, taking an atom to be all the points that lie nearest to it.", "In its projected form, r²SCAN sees the spin density only along the direction that is being tested, so a tilt of the spins away from that direction has no exchange field. Symmetry lets the spins cant when they lie along some of these directions. The projected form leaves out the energy of that canting, which can exceed the whole anisotropy, and reverse its sign.", "The finest k-mesh has 1,000 points. The directions' energies are summed on it by tetrahedra, which have no smearing but converge more slowly with the k-mesh. The density, the spin and orbital moments and the elements' shares have a Gaussian smearing of 0.1 eV. The PAW data and the cutoff, of 561 eV, are the defaults of the DFT code."]}, "run_times": {"this_property": ["r²SCAN single point (28 atoms, 5×5×5 k-mesh, spin-polarised): 69 s on 8 vCPUs (Intel Xeon).", "NumPy and SciPy, dipolar sum over the spin density: 31 s on 8 vCPUs (Intel Xeon).", "r²SCAN single point with force-theorem magnetic anisotropy, continued from the converged state (28 atoms, 5×5×5 k-mesh, 10×10×10 k-mesh for the non-self-consistent bands, spin-polarised): 11 min on 8 vCPUs (Intel Xeon).", "Together these used 1.7 vCPU-hours."]}}